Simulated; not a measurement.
{"series": "Capture at the levels of Mg_Hf–N_O in Hf₀.₅Zr₀.₅O₂ in hafnia's polar orthorhombic form, with Hf and Zr in alternate (001) planes", "what_changes": "the charge", "about": "These values are gathered from the members' own records, and the series may have further members that aren't given here. A pair of members is compared in the methods that have both. The methods disagree on it if two put it in opposite orders, each by more than any stated margin, and it's otherwise too close to tell if one is within that margin. Signs are counted likewise. A percentage is null where the mean size is within the margin. Agreement between methods doesn't show that they're right.", "quantities": [{"quantity": "the level above the valence band, in eV", "methods_and_checks": ["DFT, in supercells of 120 to 224 sites, with the screened hybrid HSE06, r²SCAN with 1/ε∞ of exact exchange (DD-r²SCAN), the middle-range hybrid HISS and plain r²SCAN. Each has its own band edges and its own curves, along the line between the two charges' minima. A small v is a vacancy. HSE06's levels passed their lab check, missing 55 measured ones, mostly in Si, Ge and GaN, by 0.13 eV on average (10% of the gap), while HISS's and r²SCAN's failed it. HSE06's differences within a host missed by 0.14 eV, nearly their own mean size, its only three in oxides were about 0.4 eV too shallow, and no gate oxide or silicon nitride was checked."], "members": [{"member": "(+3/+2)", "note": "It lies on site 2 of O's 4 kinds (2 Hf and 1 Zr at a mean 2.11 Å in the crystal). Its own record has further notes. In Mg_Hf–N_O(+3), N has left its site. In Mg_Hf–N_O(+2), N has left its site.", "HSE06": 1.33, "DD-r²SCAN": 1.52, "HISS": 1.7, "r²SCAN": 0.55}, {"member": "(+1/0)", "note": "It lies on site 2 of O's 4 kinds (2 Hf and 1 Zr at a mean 2.11 Å in the crystal). +1 is never the stable charge. Its own record has further notes.", "HSE06": 2.12, "DD-r²SCAN": 2.49, "HISS": 2.64, "r²SCAN": 1.36}, {"member": "(0/-1)", "note": "It lies on site 2 of O's 4 kinds (2 Hf and 1 Zr at a mean 2.11 Å in the crystal).", "HSE06": 2.5, "DD-r²SCAN": 2.9, "HISS": 3.16, "r²SCAN": 1.7}, {"member": "(-1/-2)", "note": "It lies on site 2 of O's 4 kinds (2 Hf and 1 Zr at a mean 2.11 Å in the crystal). -2 is never the stable charge. Its own record has further notes.", "HSE06": 2.71, "DD-r²SCAN": 2.83, "HISS": 3.17, "r²SCAN": 1.71}, {"member": "(-2/-3)", "note": "It lies on site 4 of O's 4 kinds (2 Hf and 2 Zr at a mean 2.19 Å in the crystal). -2 is never the stable charge. Its own record has further notes.", "HSE06": 2.43, "DD-r²SCAN": 2.89, "HISS": 3.14, "r²SCAN": 1.73}], "agreement": {"margin": 0.03, "all methods": {"on_each_member's_sign": {"agree": 5, "disagree": 0}, "on_each_pair's_order": {"agree": 7}}, "DD-r²SCAN against HSE06": {"on_each_member's_sign": {"agree": 5, "disagree": 0}, "on_each_pair's_order": {"agree": 7}, "mean_difference": 0.308, "mean_absolute_difference_as_percent_of_the_mean_size": 13.9, "mean_absolute_difference_in_changes_between_members_as_percent_of_their_mean_size": 28.3}, "HISS against HSE06": {"on_each_member's_sign": {"agree": 5, "disagree": 0}, "on_each_pair's_order": {"agree": 7, "disagree": 0}, "mean_difference": 0.544, "mean_absolute_difference_as_percent_of_the_mean_size": 24.5, "mean_absolute_difference_in_changes_between_members_as_percent_of_their_mean_size": 28.0}, "r²SCAN against HSE06": {"on_each_member's_sign": {"agree": 5, "disagree": 0}, "on_each_pair's_order": {"agree": 7, "disagree": 0}, "mean_difference": -0.808, "mean_absolute_difference_as_percent_of_the_mean_size": 36.4, "mean_absolute_difference_in_changes_between_members_as_percent_of_their_mean_size": 20.4}}}, {"quantity": "the mean of the two charges' relaxation energies, in eV", "methods_and_checks": ["DFT, in supercells of 120 to 224 sites, with the screened hybrid HSE06, r²SCAN with 1/ε∞ of exact exchange (DD-r²SCAN), the middle-range hybrid HISS and plain r²SCAN. Each has its own band edges and its own curves, along the line between the two charges' minima. A small v is a vacancy. These missed their lab check: 20 in HSE06, mostly in GaN, were too large by 0.17 eV on average (53% of their mean), as an offset and not a factor, though changes within a host were good to 28%."], "members": [{"member": "(+3/+2)", "note": "It lies on site 2 of O's 4 kinds (2 Hf and 1 Zr at a mean 2.11 Å in the crystal). Its own record has further notes. In Mg_Hf–N_O(+3), N has left its site. In Mg_Hf–N_O(+2), N has left its site.", "HSE06": 1.47, "DD-r²SCAN": 1.51, "HISS": 1.61, "r²SCAN": 1.23}, {"member": "(+1/0)", "note": "It lies on site 2 of O's 4 kinds (2 Hf and 1 Zr at a mean 2.11 Å in the crystal). +1 is never the stable charge. Its own record has further notes.", "HSE06": 1.38, "DD-r²SCAN": 1.43, "HISS": 1.51, "r²SCAN": 1.22}, {"member": "(0/-1)", "note": "It lies on site 2 of O's 4 kinds (2 Hf and 1 Zr at a mean 2.11 Å in the crystal).", "HSE06": 1.34, "DD-r²SCAN": 1.38, "HISS": 1.44, "r²SCAN": 1.23}, {"member": "(-1/-2)", "note": "It lies on site 2 of O's 4 kinds (2 Hf and 1 Zr at a mean 2.11 Å in the crystal). -2 is never the stable charge. Its own record has further notes. HSE06's, DD-r²SCAN's, HISS's and r²SCAN's rest on an extended curve.", "HSE06": 3.3, "DD-r²SCAN": 3.31, "HISS": 3.71, "r²SCAN": 2.81}, {"member": "(-2/-3)", "note": "It lies on site 4 of O's 4 kinds (2 Hf and 2 Zr at a mean 2.19 Å in the crystal). -2 is never the stable charge. Its own record has further notes.", "HSE06": 1.21, "DD-r²SCAN": 1.26, "HISS": 1.34, "r²SCAN": 1.09}], "agreement": {"margin": 0.03, "all methods": {"on_each_member's_sign": {"agree": 5, "disagree": 0}, "on_each_pair's_order": {"agree": 7, "disagree": 0}}, "DD-r²SCAN against HSE06": {"on_each_member's_sign": {"agree": 5, "disagree": 0}, "on_each_pair's_order": {"agree": 10, "disagree": 0}, "mean_difference": 0.038, "mean_absolute_difference_as_percent_of_the_mean_size": 2.2, "mean_absolute_difference_in_changes_between_members_as_percent_of_their_mean_size": 2.1}, "HISS against HSE06": {"on_each_member's_sign": {"agree": 5, "disagree": 0}, "on_each_pair's_order": {"agree": 10, "disagree": 0}, "mean_difference": 0.182, "mean_absolute_difference_as_percent_of_the_mean_size": 10.5, "mean_absolute_difference_in_changes_between_members_as_percent_of_their_mean_size": 14.6}, "r²SCAN against HSE06": {"on_each_member's_sign": {"agree": 5, "disagree": 0}, "on_each_pair's_order": {"agree": 7, "disagree": 0}, "mean_difference": -0.224, "mean_absolute_difference_as_percent_of_the_mean_size": 12.9, "mean_absolute_difference_in_changes_between_members_as_percent_of_their_mean_size": 20.4}}}, {"quantity": "the classical barrier to capturing an electron, in eV, where the level is in the gap and the curves give one under 2.5", "methods_and_checks": ["DFT, in supercells of 120 to 224 sites, with the screened hybrid HSE06, r²SCAN with 1/ε∞ of exact exchange (DD-r²SCAN), the middle-range hybrid HISS and plain r²SCAN. Each has its own band edges and its own curves, along the line between the two charges' minima. A small v is a vacancy. These missed their lab check: half of 16 in HSE06 were 0.12 to 2.3 eV where the measured activation energy is under 0.09, so a high one doesn't show that the real capture is slow."], "members": [{"member": "(+3/+2)", "note": "It lies on site 2 of O's 4 kinds (2 Hf and 1 Zr at a mean 2.11 Å in the crystal). Its own record has further notes. In Mg_Hf–N_O(+3), N has left its site. In Mg_Hf–N_O(+2), N has left its site. DD-r²SCAN's and r²SCAN's rest on an extended curve."}, {"member": "(+1/0)", "note": "It lies on site 2 of O's 4 kinds (2 Hf and 1 Zr at a mean 2.11 Å in the crystal). +1 is never the stable charge. Its own record has further notes."}, {"member": "(0/-1)", "note": "It lies on site 2 of O's 4 kinds (2 Hf and 1 Zr at a mean 2.11 Å in the crystal)."}, {"member": "(-1/-2)", "note": "It lies on site 2 of O's 4 kinds (2 Hf and 1 Zr at a mean 2.11 Å in the crystal). -2 is never the stable charge. Its own record has further notes. HSE06's, DD-r²SCAN's, HISS's and r²SCAN's rest on an extended curve.", "DD-r²SCAN": 0.06}, {"member": "(-2/-3)", "note": "It lies on site 4 of O's 4 kinds (2 Hf and 2 Zr at a mean 2.19 Å in the crystal). -2 is never the stable charge. Its own record has further notes."}]}, {"quantity": "the classical barrier to capturing a hole, in eV, where the level is in the gap and the curves give one under 2.5", "methods_and_checks": ["DFT, in supercells of 120 to 224 sites, with the screened hybrid HSE06, r²SCAN with 1/ε∞ of exact exchange (DD-r²SCAN), the middle-range hybrid HISS and plain r²SCAN. Each has its own band edges and its own curves, along the line between the two charges' minima. A small v is a vacancy. These missed their lab check: half of 16 in HSE06 were 0.12 to 2.3 eV where the measured activation energy is under 0.09, so a high one doesn't show that the real capture is slow."], "members": [{"member": "(+3/+2)", "note": "It lies on site 2 of O's 4 kinds (2 Hf and 1 Zr at a mean 2.11 Å in the crystal). Its own record has further notes. In Mg_Hf–N_O(+3), N has left its site. In Mg_Hf–N_O(+2), N has left its site.", "HSE06": 0.0, "DD-r²SCAN": 0.0, "HISS": 0.0, "r²SCAN": 0.09}, {"member": "(+1/0)", "note": "It lies on site 2 of O's 4 kinds (2 Hf and 1 Zr at a mean 2.11 Å in the crystal). +1 is never the stable charge. Its own record has further notes. DD-r²SCAN's and r²SCAN's rest on an extended curve.", "r²SCAN": 0.01}, {"member": "(0/-1)", "note": "It lies on site 2 of O's 4 kinds (2 Hf and 1 Zr at a mean 2.11 Å in the crystal). HSE06's, DD-r²SCAN's and r²SCAN's rest on an extended curve.", "r²SCAN": 0.05}, {"member": "(-1/-2)", "note": "It lies on site 2 of O's 4 kinds (2 Hf and 1 Zr at a mean 2.11 Å in the crystal). -2 is never the stable charge. Its own record has further notes.", "HSE06": 0.02, "DD-r²SCAN": 0.07, "r²SCAN": 0.04}, {"member": "(-2/-3)", "note": "It lies on site 4 of O's 4 kinds (2 Hf and 2 Zr at a mean 2.19 Å in the crystal). -2 is never the stable charge. Its own record has further notes. HSE06's and r²SCAN's rest on an extended curve."}]}]}